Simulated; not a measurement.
{"material": "amorphous Ge₁₂Se₅₀Te₃₈", "nominal_atomic_percent": {"Ge": 12.0, "Se": 50.0, "Te": 38.0}, "how_its_cells_were_made": "A learned potential (a NEP) cooled 6 melts of about 100 atoms (starting temperature 1200 K) at 0.7 K/ps, under 0.3 GPa, and another, PET-MAD, annealed them. VASP, in r²SCAN+rVV10 without spin, then relaxed each glass's atoms and volume at 0 K. The melts were cooled under a load, which was chosen to bring six trial glasses near their measured densities. So fast a quench leaves more disorder than a real glass has, and the composition may really crystallise or unmix.", "cell": "Number 2 of 6. One cell's values scatter about the glass's.", "atoms_in_the_cell": {"Ge": 12, "Se": 50, "Te": 38}, "structure": {"method": "A learned potential's quench, last relaxed in r²SCAN+rVV10 by our DFT code.", "cubic_cell_side_angstrom": 14.892, "positions_angstrom": {"Ge": [[7.05, 11.61, 8.4], [9.75, 4.26, 8.56], [11.33, 10.44, 6.3], [1.11, 6.34, 9.2], [2.26, 0.76, 5.31], [11.37, 4.12, 1.52], [10.72, 2.87, 5.05], [12.11, 11.76, 12.65], [6.29, 10.11, 0.88], [0.31, 4.01, 11.68], [0.47, 1.97, 14.03], [11.77, 7.71, 1.83]], "Se": [[2.63, 13.34, 4.97], [1.34, 4.18, 13.83], [13.63, 6.4, 9.38], [0.76, 1.29, 7.09], [1.94, 8.1, 10.55], [1.67, 4.08, 9.75], [13.73, 13.4, 12.11], [9.63, 3.29, 2.94], [13.67, 1.61, 0.81], [8.2, 4.41, 13.38], [9.34, 1.33, 6.28], [2.2, 6.4, 2.84], [10.04, 12.71, 11.99], [12.28, 9.57, 11.78], [7.32, 9.37, 9.0], [5.57, 14.59, 14.68], [8.53, 9.14, 12.73], [11.83, 2.61, 14.62], [7.06, 4.77, 4.76], [1.93, 0.15, 14.43], [8.88, 12.87, 7.53], [3.99, 10.64, 1.0], [1.85, 6.79, 6.98], [14.59, 8.89, 5.7], [8.21, 5.81, 9.6], [8.27, 14.58, 2.58], [11.25, 3.72, 10.3], [7.11, 10.89, 2.93], [10.03, 9.08, 2.66], [12.08, 11.76, 8.19], [12.96, 10.2, 4.57], [5.72, 1.37, 3.79], [0.54, 10.47, 7.22], [12.87, 6.68, 3.67], [5.71, 7.3, 11.65], [5.29, 11.95, 6.81], [13.81, 5.96, 11.68], [3.68, 6.45, 1.01], [8.12, 2.72, 7.74], [10.58, 8.36, 7.18], [13.83, 10.32, 8.93], [10.75, 0.19, 9.41], [6.99, 7.95, 0.29], [14.41, 1.76, 11.86], [10.59, 6.12, 0.48], [6.97, 13.12, 10.31], [1.48, 1.76, 3.3], [13.39, 8.64, 0.27], [11.25, 14.01, 0.62], [12.78, 1.76, 4.51]], "Te": [[11.09, 5.02, 6.44], [3.64, 0.76, 1.44], [6.14, 13.54, 3.51], [0.31, 13.04, 3.84], [8.13, 8.39, 6.37], [5.49, 0.01, 9.19], [4.86, 11.32, 12.13], [7.26, 11.4, 13.58], [10.76, 0.23, 12.01], [9.43, 12.37, 1.5], [12.24, 14.34, 5.41], [2.04, 12.5, 9.91], [4.31, 8.25, 9.63], [12.5, 1.93, 8.9], [13.7, 4.52, 2.57], [8.97, 6.97, 3.89], [9.9, 9.57, 10.61], [3.27, 0.01, 10.73], [4.56, 1.81, 6.0], [5.09, 5.79, 6.0], [6.62, 6.41, 2.38], [7.61, 1.03, 0.21], [5.16, 8.28, 4.71], [7.57, 2.41, 12.02], [9.48, 11.92, 5.24], [0.55, 9.29, 1.66], [4.11, 3.72, 1.07], [3.02, 4.17, 3.84], [4.41, 5.39, 12.61], [0.93, 11.86, 12.32], [3.4, 9.54, 13.68], [0.84, 12.06, 1.34], [3.85, 9.87, 6.66], [12.15, 11.59, 0.41], [9.43, 6.13, 11.78], [14.24, 14.11, 7.45], [4.99, 3.23, 11.06], [0.83, 4.75, 5.8]]}}, "density": {"method": "The volume that VASP's r²SCAN+rVV10 gave after the learned potential's quench.", "known_error": "It was about 4% under the measured density in 32 chalcogenide glasses and films.", "g_per_cm3": 4.86}, "thermal_conductivity": {"method": "Calculated by the harmonic theory of Allen and Feldman, in r²SCAN+rVV10 without spin, by our plane-wave PAW DFT code. That relaxed the cell's atoms again at its volume, to 0.003 eV/Å, and found its force constants by perturbation theory, at 300 eV and Γ. They were interpolated to 4×4×4 wavevectors, with the long-ranged forces of the Born charges. A mode's diffusivity sums its couplings to the others by the heat flux, and we gave that sum's delta function a Gaussian's standard deviation of 0.31 meV, which is four spacings of the lower half of the modes. The modes have Bose–Einstein statistics, and the structure is frozen at every temperature. Anharmonicity, the long free paths of sound waves, any electrons' heat and a film's interfaces are left out.", "known_error": "It usually reads low, and it failed its check on changes. For about 35 chalcogenide glasses and films at room temperature, it gave a median of about 0.75 of the measured value, and 0.6 to 1.15 for eight in ten. Most bulk selenides read about 0.7, as did Ge₂Sb₂Te₅, the best-measured film, while one laboratory's films and two Te-rich glasses mostly read high. It followed the changes among bulk Ge–Ga–Se glasses, but among like tellurides it did worse than assuming none. Other temperatures are unchecked, and many such glasses soften or crystallise below 600 K.", "cautions": ["Some of these results are doubtful; see the notes after them."], "at_300_k_w_per_m_k": 0.124, "along_x_y_and_z_at_300_k_w_per_m_k": [0.131, 0.122, 0.12], "by_temperature_w_per_m_k": {"100 K": 0.117, "150 K": 0.121, "200 K": 0.123, "250 K": 0.124, "300 K": 0.124, "400 K": 0.125, "500 K": 0.125, "600 K": 0.125}, "notes_on_the_results": {"cautions": ["In this cell, some interpolated modes away from Γ are imaginary, and are left out."]}}, "dielectric_response": {"method": "Perturbation theory in r²SCAN+rVV10 by our DFT code, on one shifted k-point, with the ions' part from the harmonic modes at Γ. One soft mode can dominate that part in a cell.", "known_error": "These weren't checked against measurements, and defect levels in a quenched cell's gap can inflate them. In 99 chalcogenide cells the electronic constant was a median 6% above that of a method in VASP, and the static one 9%. In this cell, the program warned that the k-points may be too few for this response.", "electronic_dielectric_constant": 10.4, "static_dielectric_constant": 19.1, "mean_born_charges_e": {"Ge": 2.41, "Se": -1.08, "Te": 0.66}}, "run_times": ["r²SCAN+rVV10 relaxation, perturbation theory with a field and Allen–Feldman sums in our DFT code (100 atoms): 2,993 s on 16 vCPUs (AMD EPYC)."]}